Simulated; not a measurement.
{"fragment": "IrF4", "formula": "IrF4", "face": "Ir(211)", "about": "Part of a network of reactions for the thermal atomic layer deposition of Ir on itself. The slab was cut from the crystal at rev-vdW-DF2's lattice (a = 3.859 Å), and is 8.5 Å thick, with its lowest 50% of atoms held. It has (111) terraces three atoms wide, between (100) steps. In rev-vdW-DF2's tests of this slab with Cl, CO and an adatom, a finer k-mesh than the energies' moved an energy of adsorption by up to 0.008 eV (0.4%), a wider cell (where the site was the same) by 0.009 eV (0.5%), and more held layers by 0.02 eV (1.2%), where the percentages are of those energies' mean size.", "method": "Plane-wave PAW DFT. rev-vdW-DF2 made the structures and vibrations, from starts that learned potentials proposed, and r²SCAN+rVV10, optB88-vdW and RPBE are single points on those structures. optB88-vdW is close kin to rev-vdW-DF2, so their agreement shows little, and RPBE has no dispersion, so it binds large fragments too weakly. A star marks what is adsorbed. Each fragment is alone in its cell on a clean face, where a film that grows is crowded and rough. Energies are electronic, with no zero-point energy unless they say so. The slab is Ir72, with its lowest 36 atoms held, in a cell of 1.09 nm² by 25 Å, with a dipole correction. Its k-mesh is 2×2 shifted for structures and 3×3 shifted for energies, which are extrapolated from a Gaussian smearing of 0.2 eV. Each energy had a search for lower electronic states. rev-vdW-DF2's also tested for a magnet, and the other methods have spin only where it found one. Free molecules and solids were relaxed in rev-vdW-DF2 too, in cells and meshes of their own, and each method has one cutoff for them and the slab. Atoms count as bonded within 1.22 times the sum of their covalent radii plus 0.1 Å, and hollows of different stacking aren't told apart. Wavenumbers are with the slab held still, so by the reduced mass the stretch of a bond to one of its atoms is too low, by up to about half where that atom is much the lighter.", "search": "The learned potential PET-MAD relaxed 112 starts, which were made by docking it at random sites. It then tried 96 changes to the lowest. Another learned potential relaxed 144 more starts. DFT relaxed 5 of the proposed structures.", "known_errors": ["Against 9 binding energies of H, O and small molecules on Ru, Rh and Ir, derived from measurements, the mean absolute error was 0.33 eV (29% of the mean size) in rev-vdW-DF2, 0.49 (43%) in r²SCAN+rVV10, 0.33 (29%) in optB88-vdW and 0.29 (25%) in RPBE. In rev-vdW-DF2, all of them were too strong. RPBE's error is mostly that of NH₃ and two alkanes, which it binds too weakly or not at all. In rev-vdW-DF2, 7 differences between them of over 0.2 eV (0.61 on average) were 25% off, and 100% had the right sign. So rev-vdW-DF2 missed our pass mark (0.2 eV and 25%, with differences under 50% off and 85% right in sign). Trends between faces are barely tested. No measured case had a halogen, a precursor or a large ligand, or was on Mo or a compound.", "In all 26 whole reactions that were checked against tabulated enthalpies (of metal halides, carbonyls and RuO₄), all four methods put the way from the gaseous precursor to the film too far uphill, by a mean 1.6 to 1.9 eV a molecule (47% to 57% of the mean size). Their spread doesn't show this error, and how it's shared among the steps is unknown.", "A random 75 early fragments were searched again, about three times as hard and from another seed. In rev-vdW-DF2 that found a state over 0.1 eV lower (3% of a mean formation energy) in 6 of them, by at most 0.8 eV. The larger ones among them had had about 50 to 65 starts on PET-MAD, where later ones have 112."], "first_starts_that_became_something_else_on_PET-MAD": {"IrF3* + F*": 8, "IrF2* + 2 F*": 1}, "adsorption_energy_eV": {"reaction": "IrF4(g) → IrF4*", "unpaired_electrons_in_the_gas": 3, "rev-vdW-DF2": -3.29, "r²SCAN+rVV10": -3.53, "optB88-vdW": -3.38, "RPBE": -2.24, "range": "1.29 eV, 41% of their mean size (0.24 eV without RPBE)", "signs": "agree"}, "formation_energy_eV": {"reaction": "Ir(solid) + 4 HF(g) → IrF4* + 2 H2(g)", "rev-vdW-DF2": 1.49, "r²SCAN+rVV10": 1.09, "optB88-vdW": 1.06, "RPBE": 2.12, "range": "1.06 eV, 74% of their mean size (0.43 eV without RPBE)", "signs": "agree"}, "desorption": {"about": "Whole, by detailed balance with an ideal gas, assuming that every collision sticks with no barrier, on 15 sites a nm². It may react sooner. The adsorbate's atoms vibrate harmonically on a rigid slab, with imaginary modes and those under 50 cm⁻¹ raised to that, which understates the entropy of what is loosely bound.", "°C": [200, 300, 400], "rev-vdW-DF2_zero_point_change_on_adsorbing_eV": -0.0, "free_energy_of_adsorption_at_10_Pa_eV": {"rev-vdW-DF2": [-1.98, -1.71, -1.45], "r²SCAN+rVV10": [-2.21, -1.95, -1.69], "optB88-vdW": [-2.06, -1.8, -1.54], "RPBE": [-0.92, -0.66, -0.4]}, "log10_rate_constant_per_s": {"rev-vdW-DF2": [-17.3, -11.4, -7.3], "r²SCAN+rVV10": [-19.9, -13.5, -9.0], "optB88-vdW": [-18.3, -12.2, -7.9], "RPBE": [-6.1, -2.2, 0.6], "range": [13.8, 11.3, 9.6], "range_without_RPBE": [2.6, 2.1, 1.7]}}, "in_rev-vdW-DF2": {"bonded": "Ir to 1 Ir; F to 1 Ir (×2)", "bonds_to_the_slab_Å": {"Ir1–Ir(s)": [2.33], "F3–Ir(s)": [2.22], "F5–Ir(s)": [2.21]}, "own_bonds_Å": {"Ir1–F2": 1.92, "Ir1–F3": 2.03, "Ir1–F4": 1.9, "Ir1–F5": 2.03}, "bader_charge_e": -0.85, "bader_charges_e": {"Ir1": 1.43, "F2": -0.57, "F3": -0.58, "F4": -0.55, "F5": -0.58}, "work_function_eV": {"clean": 5.53, "with_it": 6.24}, "d_band_centre_of_the_bonded_atoms_when_clean_eV": -1.9, "largest_move_of_a_slab_atom_Å": 0.09, "wavenumbers_cm-1": "22 60 64 108 138 160 179 212 214 232 285 422 438 567 611", "poses_and_their_eV_above_it_on_the_structures_mesh": [["Ir to 1 Ir; F to 1 Ir (×2)", 0.0], ["Ir to 2 Ir; F to 1 Ir (×4)", 0.05], ["Ir to 2 Ir; F to 1 Ir (×3)", 0.06], ["Ir to 2 Ir; F to 1 Ir (×3)", 0.1]], "structure_Å": "Ir1 0.00 0.00 2.20; F2 1.21 1.48 2.04; F3 -1.59 1.25 2.10; F4 -1.05 -1.29 3.11; F5 1.55 -1.31 2.10; Ir(s) -0.37 -0.45 -0.05; Ir(s) -2.47 1.35 0.07; Ir(s) 1.81 -2.15 0.07"}, "doubts": ["Some of these results are doubtful; see the notes after them."], "notes_on_the_results": {"doubts": ["In DFT 1 of its 5 starts didn't stay whole, and the lowest of those became IrF3* + F*, so this minimum may be a high and short-lived one, whose energy is no guide to how strongly the face binds it."]}, "run_times": ["a search for a fragment's poses with the learned potential PET-MAD (77 atoms): 593 s on 16 vCPUs (Intel Xeon).", "relaxations with a learned potential, and not DFT (77 atoms): 22 s on one shared H100.", "rev-vdW-DF2 relaxation of a slab, 6 runs (72 to 77 atoms): 37 to 202 s each on 16 vCPUs (AMD EPYC).", "rev-vdW-DF2 single point on a slab, with a search for lower electronic states, 4 runs (72 to 77 atoms): 23 to 1,234 s each on 16 vCPUs (AMD EPYC, Intel Xeon).", "r²SCAN+rVV10 single point on a slab, with a search for lower electronic states, 2 runs (72 to 77 atoms): 120 to 567 s each on 16 vCPUs (AMD EPYC, Intel Xeon).", "optB88-vdW single point on a slab, with a search for lower electronic states, 2 runs (72 to 77 atoms): 48 to 136 s each on 16 vCPUs (AMD EPYC, Intel Xeon).", "RPBE single point on a slab, with a search for lower electronic states, 2 runs (72 to 77 atoms): 37 to 42 s each on 16 vCPUs (AMD EPYC).", "rev-vdW-DF2 force constants of an adsorbate by finite differences in the DFT code (77 atoms): 423 s on 16 vCPUs (AMD EPYC)."]}